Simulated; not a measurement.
{"formula": "TlV2S4", "space_group": "Imm2", "property": "band gap", "method": {"name": "HSE06, without phonons or spin–orbit coupling", "program": "dft", "known_error": "In our tests on 44 magnetic insulators of 3d metals, HSE06 missed the measured gap, mostly an edge of absorption, by 0.7 eV on average, and was usually too wide."}, "notes": ["Whether the gap is direct is judged in the zone of the magnetic cell, which is twice as large as the crystal's primitive cell and folds its bands.", "Spin–orbit coupling, which is left out, may narrow or close this gap.", "In our tests on 202 insulators with thallium, it took 0.15 eV off the gap in the median, and up to 1.0.", "HSE06 can open a false gap in a magnetic chalcogenide, pnictide or intermetallic compound of V, Cr, Fe, Co or Ni that is really a metal, or make a real gap far too wide: in one of our tests three times the measured one.", "HSE06 with spin–orbit coupling isn't set up here for magnets.", "The remaining notes are on the crystal's structure and ground state.", "The ground state's two gaps alone don't show whether spin–orbit coupling has inverted the bands.", "r²SCAN can choose the wrong magnetic order, or give one to a crystal that really has none."], "caution": "The crystal's structure or ground state is in some doubt; see the notes after the results.", "values": {"band_gap_eV": 0.79, "gap_type": "indirect", "least_direct_gap_eV": 1.13, "band_gap_with_spin_orbit_eV": null}, "structure": {"cell": {"a": 3.266, "b": 16.091, "c": 5.594}, "sites": [["Tl", "2a", 0, 0, 0], ["V", "4d", 0, 0.25, 0.0113], ["S", "4d", 0, 0.1595, 0.677], ["S", "4d", 0, 0.3401, 0.679]], "relaxed_in": "r²SCAN", "starting_structure": "a calculated one, made by putting other elements into a structure from the Materials Project or the Crystallography Open Database and relaxing it with the learned potential PET-OMat"}, "ground_state": {"method": "r²SCAN", "program": "dft", "energy_above_hull_meV_per_atom": 31, "band_gap_eV": 0.14, "band_gap_with_spin_orbit_eV": 0.08, "magnetic_order": "antiferromagnetic"}, "notes_on_the_results": {"notes": ["The remaining notes are on the crystal's structure and ground state.", "In its magnetic order, a distortion strains the crystal by up to 0.2% and shifts atoms by up to 0.02 Å, which is averaged out in the structure that is given.", "Calculated moments can open a gap as narrow as this crystal's in one that is really a metal, as r²SCAN's do in TaSe₂, though a real gap may also be wider."]}, "run_times": {"this_property": ["HSE06 single point with band energies, 2 runs (14 atoms, 40 k-points, bands at 8 k-points, spin-polarised): 79 s to 2.4 min each on 16 vCPUs (Intel Xeon).", "PBEsol+U single point, 2 runs (14 atoms, 10 k-points, spin-polarised): 10 to 12 s each on 4 vCPUs (AMD EPYC).", "PBEsol+U search for the lowest filling of the orbitals (14 atoms, 10 k-points, spin-polarised, light settings): 3.3 min on 4 vCPUs (Intel Xeon).", "PBEsol+U single point, 2 runs (14 atoms, 10 k-points, spin-polarised): 7 to 57 s each on 4 vCPUs (Intel Xeon).", "Together these used 78 vCPU-minutes."]}}